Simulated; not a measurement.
{"material": "amorphous SiO₂/largely crystalline HfO₂ with an oxide layer of 75% Ge and 25% Nb", "family": "dipole layers between amorphous silica and largely crystalline hafnia", "design": {"dopant": "Nb", "codopant": "Ge", "share": 75}, "added_cations_1e14_per_cm2": {"Ge": 5.44, "Nb": 1.81}, "method": "Learned potentials made this structure. NEP89 quenched the two films, and PET-MAD relaxed them, and then, with every mass set to 25 u, melted the middle of the stack at 5000 K, held it at 3200 K for 4.5 ps, cooled it to 1400 K in 9 ps and then to 100 K, and relaxed it. r²SCAN at 500 eV (PAW, Γ point, dipole correction) then relaxed it for up to 12 steps, towards 0.12 eV/Å. Atoms tagged 0 stayed where the potentials put them, and those tagged 2 moved as one body. The undoped stacks' and crystalline oxides' values were calculated beforehand in the DFT code, with the same PAW files. A threshold shift is the vacuum step of a blank, which is the same stack with a layer of HfO₂, less this stack's.", "check_against_measurements": "This method missed its check: for six elements, differences between mean shifts were 0.32 V off, where 0.25 was allowed and predicting no change gives 0.44. That supports a large change's direction, and not its size. The other quantities are unchecked. No measured shift was compared for Ge. No measured shift was compared for Nb.", "limits": "There is no silicon channel, gate metal or fixed charge, and the layer was put at the interface by hand. The potentials have no explicit long-range electrostatics. PET-MAD's energies favour large dipoles more than r²SCAN's do, so it probably exaggerates differences between layers. The slab's free faces can set its gap. The melt's height is fixed by an assumed volume for each oxide, which the added thickness mostly repeats.", "note": "This is one small glass. Its step scatters from glass to glass by 0.6 to 1.2 V, depending on the layer, so only the mean of many is a prediction. A state's shares are as the DFT code divides it among the atoms, and another division would give other shares.", "zero_of_the_shifts": "The blank only adds HfO₂ to HfO₂, which should shift nothing, yet its vacuum step lies 0.26 ± 0.05 V from that of the stack with no layer, for an unknown cause. So the zero of these shifts is unsure by about that much, and those from the blank were mostly more negative than the measured ones. This layer's mean shift is negative from the blank and positive from the stack with no layer, so the calculation doesn't show which way it moves a threshold.", "threshold_shift_of_all_cells_V": {"mean": -0.084, "standard_error": 0.078, "cells": 128, "mean_from_the_stack_with_no_layer": 0.18}, "r2SCAN": {"vacuum_step_hafnia_less_silica_eV": -0.892, "slab_gap_eV": 3.048, "highest_filled_state_shares": {"O": 0.94, "Si": 0.0, "Hf": 0.06, "Nb": 0.0, "Ge": 0.0}, "lowest_empty_state_shares": {"O": 0.31, "Si": 0.01, "Hf": 0.03, "Nb": 0.65, "Ge": 0.0}, "threshold_shift_V": -0.734, "largest_force_left_eV_per_angstrom": 0.072, "dopants": {"Ge": {"effective_coordination_number": 3.94, "oxygen_bond_angstrom": 1.745, "share_of_its_oxygens_on_Si": 0.38, "share_of_its_oxygens_on_Hf": 0.48}, "Nb": {"effective_coordination_number": 4.3, "oxygen_bond_angstrom": 1.902, "share_of_its_oxygens_on_Si": 0.12, "share_of_its_oxygens_on_Hf": 0.62}}, "Si_O_Si_bridges": 42, "oxygens_on_one_Si": 12, "O_O_bonds": 0}, "structure_from_the_learned_potentials": {"cell_angstrom": [10.5, 10.5, 29.0], "elements": "O O O Si O Si Si Si O O O O O O Si O Si Si O O O O O O Si O Si O O Si Si Si O Si O O O Si Si O O O O O O O O Si O O O Si O Si O O O O O O Si O Si O Si O Si O Si O Si O O O O O O O Hf O O O O O O Hf Hf Hf O Hf O Hf O O Hf O O O O O O O O O O Hf O O Hf O O O O Hf O Hf Hf O O O O Hf O Hf O O Hf O O O Hf Hf O O Hf Hf Hf Hf O Hf Hf O O Hf Nb O O Ge O O Ge Ge Ge O O O O O O Nb O O O O Ge O Ge O O", "tags": "1010001111111110011110001100010101011111001110111010111000000010011100001121121121221222111112221212112112221122111122222121122111112122222122211111111111111111111111111", "positions_angstrom": [[2.2, 5.727, 10.376], [4.009, 0.845, 5.639], [10.284, 1.677, 13.084], [4.506, 9.771, 5.754], [3.148, 3.468, 6.106], [2.521, 4.906, 6.702], [3.427, 4.945, 9.658], [9.064, 2.965, 9.176], [4.75, 10.346, 11.968], [1.077, 8.044, 9.878], [9.091, 3.91, 12.304], [8.424, 2.382, 14.8], [3.839, 8.242, 13.478], [8.448, 8.11, 12.482], [5.531, 4.634, 13.312], [4.399, 2.02, 7.999], [7.486, 9.611, 5.945], [4.131, 2.014, 9.596], [3.285, 1.823, 12.72], [3.119, 0.871, 10.208], [7.288, 0.148, 11.802], [7.993, 0.663, 5.804], [10.472, 0.589, 6.188], [8.596, 8.468, 5.531], [5.916, 0.296, 10.946], [6.412, 7.602, 11.098], [9.773, 7.464, 6.087], [3.448, 8.718, 5.042], [9.188, 4.302, 8.216], [3.275, 0.511, 11.798], [3.411, 1.947, 6.701], [8.074, 7.5, 11.01], [0.634, 7.739, 5.197], [10.327, 2.916, 11.987], [2.069, 1.305, 7.36], [1.668, 9.082, 14.736], [3.703, 7.843, 10.574], [9.482, 1.24, 14.473], [2.151, 7.289, 10.811], [7.788, 3.41, 10.072], [2.666, 6.396, 5.994], [0.243, 10.16, 8.584], [8.939, 8.374, 9.913], [3.414, 3.39, 10.035], [1.237, 3.697, 12.221], [9.349, 5.873, 6.014], [5.904, 9.853, 9.648], [2.293, 8.675, 13.302], [8.785, 10.275, 14.185], [8.902, 1.745, 8.082], [5.548, 1.778, 10.381], [9.834, 4.478, 6.728], [4.832, 5.548, 10.195], [7.913, 4.44, 11.325], [10.19, 2.588, 10.348], [1.863, 9.152, 6.883], [10.144, 7.732, 7.664], [6.03, 9.548, 5.172], [9.42, 3.087, 5.922], [0.948, 4.583, 6.876], [9.185, 1.55, 6.482], [3.348, 5.159, 8.06], [5.134, 7.124, 10.199], [7.209, 9.273, 7.508], [2.166, 7.961, 5.768], [6.497, 4.472, 12.037], [10.323, 8.607, 9.024], [8.389, 5.933, 10.838], [1.078, 0.036, 7.244], [4.611, 9.432, 7.351], [5.838, 8.989, 8.306], [5.655, 7.423, 8.694], [4.822, 7.59, 15.993], [5.838, 3.5, 14.369], [1.684, 4.346, 23.905], [10.28, 0.804, 15.876], [0.193, 7.934, 16.638], [4.123, 0.837, 23.955], [6.897, 2.855, 15.992], [0.591, 4.32, 20.242], [1.72, 2.6, 21.948], [3.163, 3.035, 18.04], [1.683, 0.846, 23.902], [6.936, 7.841, 23.906], [8.443, 7.984, 20.085], [5.561, 4.341, 22.432], [0.313, 4.343, 22.43], [8.229, 6.09, 23.53], [10.455, 4.777, 16.53], [7.241, 2.788, 19.686], [2.711, 0.863, 19.821], [9.96, 4.268, 18.518], [0.872, 6.234, 18.386], [4.126, 4.339, 23.956], [5.561, 0.839, 22.433], [9.374, 0.842, 23.958], [6.23, 5.989, 18.211], [1.722, 9.591, 21.948], [5.549, 0.494, 20.296], [9.377, 4.341, 23.955], [3.219, 8.098, 20.145], [0.264, 9.979, 18.143], [9.692, 2.594, 22.14], [3.169, 4.488, 20.068], [8.3, 9.404, 18.022], [8.227, 9.589, 23.531], [9.697, 9.594, 22.142], [4.444, 2.589, 22.142], [7.064, 9.607, 19.833], [8.215, 0.936, 19.652], [6.971, 6.092, 21.946], [9.695, 6.092, 22.136], [6.01, 3.008, 18.129], [4.658, 4.474, 18.653], [0.557, 7.731, 20.31], [2.018, 2.737, 19.777], [8.226, 2.591, 23.532], [4.446, 9.588, 22.14], [6.972, 9.586, 21.949], [6.936, 4.343, 23.902], [1.685, 7.84, 23.899], [6.798, 9.47, 16.624], [1.722, 6.088, 21.943], [9.97, 8.058, 18.7], [8.786, 6.285, 18.198], [4.446, 6.089, 22.139], [0.31, 0.845, 22.432], [5.947, 7.86, 20.336], [0.383, 2.364, 18.588], [8.398, 4.42, 19.918], [3.862, 9.805, 19.483], [9.275, 0.957, 17.801], [9.377, 7.84, 23.952], [7.502, 0.826, 16.636], [0.313, 7.84, 22.427], [5.564, 7.839, 22.432], [2.977, 6.088, 23.528], [2.976, 2.591, 23.531], [4.126, 7.838, 23.956], [7.309, 6.288, 19.946], [2.977, 9.588, 23.53], [6.969, 2.59, 21.949], [6.933, 0.84, 23.902], [2.223, 6.435, 19.944], [3.421, 2.522, 16.202], [1.682, 7.476, 12.369], [2.806, 9.315, 17.609], [5.244, 7.715, 14.278], [2.467, 3.384, 14.812], [5.836, 6.183, 13.808], [7.688, 9.542, 13.106], [7.485, 6.158, 16.938], [0.797, 6.27, 16.572], [5.013, 1.72, 15.981], [7.528, 7.663, 16.123], [8.527, 2.89, 17.871], [2.175, 9.971, 12.32], [5.635, 9.51, 18.206], [7.54, 4.75, 16.035], [1.436, 9.823, 16.534], [2.356, 0.987, 16.251], [3.957, 4.61, 12.813], [6.355, 9.129, 14.289], [3.561, 6.258, 18.246], [3.8, 6.244, 16.518], [5.875, 4.404, 20.316], [2.713, 3.418, 13.083], [2.285, 6.344, 15.65], [4.456, 4.614, 16.466]]}, "structure_after_r2SCAN": {"cell_angstrom": [10.5, 10.5, 29.0], "elements": "O O O Si O Si Si Si O O O O O O Si O Si Si O O O O O O Si O Si O O Si Si Si O Si O O O Si Si O O O O O O O O Si O O O Si O Si O O O O O O Si O Si O Si O Si O Si O Si O O O O O O O Hf O O O O O O Hf Hf Hf O Hf O Hf O O Hf O O O O O O O O O O Hf O O Hf O O O O Hf O Hf Hf O O O O Hf O Hf O O Hf O O O Hf Hf O O Hf Hf Hf Hf O Hf Hf O O Hf Nb O O Ge O O Ge Ge Ge O O O O O O Nb O O O O Ge O Ge O O", "tags": "1010001111111110011110001100010101011111001110111010111000000010011100001121121121221222111112221212112112221122111122222121122111112122222122211111111111111111111111111", "positions_angstrom": [[2.194, 5.721, 10.358], [4.009, 0.845, 5.639], [10.308, 1.685, 13.015], [4.506, 9.771, 5.754], [3.148, 3.468, 6.106], [2.521, 4.906, 6.702], [3.428, 4.944, 9.656], [9.062, 2.965, 9.165], [4.772, 10.366, 11.951], [1.072, 8.036, 9.848], [9.115, 3.928, 12.257], [8.41, 2.391, 14.679], [3.867, 8.223, 13.352], [8.45, 8.105, 12.452], [5.523, 4.652, 13.25], [4.399, 2.02, 7.999], [7.486, 9.611, 5.945], [4.14, 2.021, 9.592], [3.308, 1.841, 12.676], [3.138, 0.868, 10.181], [7.319, 0.158, 11.751], [7.993, 0.663, 5.804], [10.472, 0.589, 6.188], [8.596, 8.468, 5.531], [5.932, 0.315, 10.925], [6.407, 7.6, 11.091], [9.773, 7.464, 6.087], [3.448, 8.718, 5.042], [9.188, 4.302, 8.216], [3.294, 0.517, 11.772], [3.411, 1.947, 6.701], [8.068, 7.499, 10.984], [0.634, 7.739, 5.197], [10.344, 2.929, 11.937], [2.069, 1.305, 7.36], [1.727, 9.098, 14.677], [3.69, 7.839, 10.533], [9.492, 1.261, 14.394], [2.143, 7.285, 10.78], [7.785, 3.408, 10.053], [2.666, 6.396, 5.994], [0.243, 10.16, 8.584], [8.925, 8.388, 9.894], [3.414, 3.391, 10.033], [1.251, 3.71, 12.145], [9.349, 5.873, 6.014], [5.903, 9.862, 9.637], [2.321, 8.672, 13.242], [8.816, 10.281, 14.123], [8.902, 1.745, 8.082], [5.563, 1.796, 10.364], [9.834, 4.478, 6.728], [4.834, 5.546, 10.182], [7.926, 4.451, 11.294], [10.197, 2.588, 10.31], [1.863, 9.152, 6.883], [10.144, 7.732, 7.664], [6.03, 9.548, 5.172], [9.42, 3.087, 5.922], [0.948, 4.583, 6.876], [9.185, 1.55, 6.482], [3.348, 5.159, 8.06], [5.128, 7.122, 10.192], [7.209, 9.273, 7.508], [2.166, 7.961, 5.768], [6.512, 4.492, 11.997], [10.313, 8.613, 9.02], [8.394, 5.94, 10.795], [1.078, 0.036, 7.244], [4.611, 9.432, 7.351], [5.838, 8.989, 8.306], [5.655, 7.423, 8.694], [4.773, 7.634, 15.898], [5.792, 3.496, 14.293], [1.7, 4.397, 23.768], [10.301, 0.855, 15.789], [0.164, 7.982, 16.5], [4.139, 0.888, 23.818], [6.901, 2.866, 15.896], [0.624, 4.404, 20.092], [1.736, 2.65, 21.812], [3.187, 3.04, 17.927], [1.699, 0.897, 23.765], [6.952, 7.891, 23.769], [8.448, 8.023, 19.957], [5.577, 4.391, 22.295], [0.329, 4.393, 22.293], [8.245, 6.14, 23.393], [10.428, 4.812, 16.397], [7.25, 2.838, 19.562], [2.724, 0.898, 19.713], [9.961, 4.311, 18.39], [0.859, 6.28, 18.23], [4.142, 4.39, 23.819], [5.577, 0.889, 22.296], [9.39, 0.893, 23.821], [6.218, 6.019, 18.082], [1.738, 9.641, 21.811], [5.566, 0.55, 20.174], [9.393, 4.392, 23.819], [3.223, 8.101, 20.03], [0.258, 10.011, 18.044], [9.708, 2.644, 22.003], [3.191, 4.507, 19.956], [8.291, 9.437, 17.898], [8.243, 9.64, 23.394], [9.713, 9.645, 22.005], [4.46, 2.64, 22.006], [7.072, 9.654, 19.702], [8.221, 0.981, 19.538], [6.987, 6.142, 21.81], [9.711, 6.142, 22.0], [6.014, 3.047, 18.001], [4.66, 4.508, 18.531], [0.562, 7.765, 20.168], [2.036, 2.771, 19.652], [8.242, 2.642, 23.396], [4.462, 9.639, 22.003], [6.988, 9.636, 21.812], [6.952, 4.394, 23.766], [1.701, 7.89, 23.762], [6.783, 9.53, 16.52], [1.738, 6.138, 21.807], [9.968, 8.094, 18.566], [8.771, 6.33, 18.059], [4.462, 6.139, 22.003], [0.326, 0.895, 22.296], [5.948, 7.914, 20.194], [0.373, 2.396, 18.507], [8.414, 4.472, 19.789], [3.866, 9.826, 19.41], [9.282, 0.996, 17.703], [9.393, 7.89, 23.815], [7.524, 0.868, 16.539], [0.329, 7.891, 22.291], [5.58, 7.889, 22.296], [2.993, 6.139, 23.391], [2.992, 2.641, 23.394], [4.142, 7.889, 23.819], [7.308, 6.338, 19.81], [2.993, 9.638, 23.393], [6.985, 2.64, 21.813], [6.949, 0.89, 23.766], [2.205, 6.453, 19.801], [3.463, 2.532, 16.095], [1.673, 7.48, 12.332], [2.794, 9.329, 17.532], [5.257, 7.738, 14.203], [2.475, 3.404, 14.727], [5.832, 6.193, 13.756], [7.711, 9.553, 13.054], [7.468, 6.187, 16.803], [0.76, 6.314, 16.421], [5.037, 1.685, 15.89], [7.472, 7.7, 16.007], [8.529, 2.931, 17.754], [2.193, 9.975, 12.275], [5.626, 9.578, 18.094], [7.526, 4.769, 15.914], [1.446, 9.858, 16.45], [2.381, 1.013, 16.166], [3.957, 4.639, 12.73], [6.347, 9.168, 14.196], [3.535, 6.27, 18.115], [3.765, 6.264, 16.39], [5.889, 4.442, 20.183], [2.723, 3.438, 13.006], [2.26, 6.372, 15.515], [4.434, 4.638, 16.337]]}, "run_times": ["melt and quench of 2 cells with the learned potential PET-MAD, 64 runs (169 atoms): 3,325 to 6,371 s each on 4 vCPUs (AMD EPYC, Intel Xeon).", "r²SCAN relaxation, 128 runs (169 atoms): 109 to 1,990 s each on 16 vCPUs (AMD EPYC, Intel Xeon).", "HSE06 single point, 4 runs (169 atoms): 419 to 728 s each on 16 vCPUs (AMD EPYC, Intel Xeon)."]}